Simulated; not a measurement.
{"formula": "BiSbO4", "space_group": "C2/c", "property": "effective masses", "method": {"name": "r²SCAN without spin–orbit coupling or phonons, as the bare bands' conductivity masses, averaged over each edge's carriers at 300 K", "program": "The DFT code and BoltzTraP2 26.3.1", "known_error": "Without spin–orbit coupling, masses in compounds of Tl, Pb, Bi, Po or At can be far off, and in our tests on two lead chalcogenides were about four times the measured ones or more."}, "notes": ["A carrier's mass is the harmonic mean over directions.", "The distance to the next band is the least at one k-point, among the states within 0.1 eV of the edge.", "Spin–orbit coupling on its heavy atoms can change the masses markedly.", "Coordinates of k are in the reciprocal axes of the conventional cell.", "The remaining notes are on the crystal's structure and ground state.", "A crystal with this formula and space group has been made, but this one began from another, predicted structure, and needn't have the same arrangement of atoms.", "With spin–orbit coupling a gap in r²SCAN is usually too narrow, so it needn't be nearer the real one than the gap without."], "structure": {"cell": {"a": 7.124, "b": 11.054, "c": 5.034, "beta": 125.39}, "sites": [["Bi", "4e", 0, 0.1526, 0.25], ["Sb", "4e", 0, 0.5849, 0.25], ["O", "8f", 0.152, 0.2899, 0.6612], ["O", "8f", 0.2064, 0.462, 0.2172]], "relaxed_in": "r²SCAN", "starting_structure": "a calculated one from the Alexandria database"}, "values": {"electron_mass_mₑ": 0.59, "electron_masses_by_direction_mₑ": {"normal to the ab plane": 0.5, "along a": 0.59, "along b": 0.71}, "electron_density_of_states_mass_mₑ": 0.91, "effective_density_of_conduction_states_at_300_K_per_cm3": 2.2e+19, "conduction_bottom_at": "near k = (0.39, 0, 0.14)", "distance_to_the_next_conduction_band_eV": 1.04, "hole_mass_mₑ": 0.98, "hole_masses_by_direction_mₑ": {"at 3° from the normal to the bc plane": 0.56, "at 3° from c": 1.2, "along b": 2.1}, "hole_density_of_states_mass_mₑ": 1.7, "effective_density_of_valence_states_at_300_K_per_cm3": 5.5e+19, "valence_top_at": "near k = (0.47, 0, 0.12)", "distance_to_the_next_valence_band_eV": 0.4}, "ground_state": {"method": "r²SCAN", "program": "dft", "energy_above_hull_meV_per_atom": 61, "magnetic_order": "none"}, "notes_on_the_results": {"notes": ["The remaining notes are on the crystal's structure and ground state.", "The crystal lies 61 meV per atom above another structure of this formula, a measured one (COD 1558107) in space group C2/c too but with its atoms arranged differently.", "Without spin–orbit coupling, a wide gap in r²SCAN of an oxide of Bi is typically within about 10% of the measured edge of absorption."]}, "run_times": {"this_property": ["r²SCAN single point with band energies, 5 runs (12 atoms, 60 k-points): from 7 s (bands at 103 k-points) to 13 s (bands at 320 k-points) on 16 vCPUs (AMD EPYC), summing to 54 s.", "r²SCAN single point with band energies (12 atoms, 60 k-points, bands at 2 k-points): 9 s on 4 vCPUs (AMD EPYC).", "BoltzTraP2, band interpolation and Boltzmann transport (12 atoms, 3 bands, 615 irreducible k-points): 9 s on 4 vCPUs (AMD EPYC).", "Together these used 16 vCPU-minutes."]}}